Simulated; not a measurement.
{"formula": "SrGe2VO7", "space_group": "C2", "property": "magnetic ordering temperature, exchange couplings and magnons", "method": {"name": "r²SCAN+U (U = 1 eV on V) fit to collinear orders' energies, with a classical Monte Carlo", "program": "The DFT code and UppASD 6.0.2", "known_error": "On oxides and fluorides with a U it was mostly too low, and came within a quarter of the measured ordering temperature for 7 of 9 in our first test but only 1 of 11 in a second, where it gave 0.1 to 2 times the measured one, and it was far too high for a ferromagnetic iodide."}, "notes": ["The couplings are from the energies of collinear orders, with the relaxed crystal held. 10 runs were made, in cells of up to 22 atoms. The k-meshes have 36 to 45 points.", "They are fitted to E = −Σ J e·e over pairs of unit vectors, so a positive J favours parallel spins. There are 5 couplings, out to 7.9 Å, which take in those of longer bonds. The fit has no separate term for one bond within that reach, at 7.55 Å, so its coupling is either missing or taken in by others. They have as many terms as there are energies, so nothing tests the fit.", "The Curie–Weiss temperature is much rougher than an ordering temperature, and can have the wrong sign where couplings compete.", "A coupling's neighbours are the number of such pairs that an atom of its first site has, on average.", "With the same couplings, quantum spins S would have mean-field and Curie–Weiss temperatures (S + 1)/S times as large as these classical ones.", "With a U the couplings and magnons may still be too strong. Classical spins order too low, which can hide that in the temperature.", "The remaining notes are on the crystal's structure and ground state.", "r²SCAN+U can choose the wrong magnetic order, or give one to a crystal that really has none.", "A U can give moments to a compound with one d electron that really has none, as it does the metal SrVO₃, and VO₂, whose ions really pair."], "values": {"curie_temperature_K": 9.9, "mean_field_temperature_K": 14, "curie_weiss_temperature_K": 14, "model_keeps_the_order": true, "magnon_bandwidth_meV": 13, "spin_wave_stiffness_meV_Å2": 31, "exchange_stiffness_pJ_per_m": 0.09, "mean_spins_with_what_they_induce_μB": {"V": 1.0}, "chief_couplings": [{"pair": "V–V", "distance_Å": 4.74, "neighbours": 2, "J_meV": 0.88}, {"pair": "V–V", "distance_Å": 5.48, "neighbours": 4, "J_meV": 0.4}, {"pair": "V–V", "distance_Å": 6.93, "neighbours": 4, "J_meV": 0.07}, {"pair": "V–V", "distance_Å": 6.96, "neighbours": 2, "J_meV": 0.02}, {"pair": "V–V", "distance_Å": 7.87, "neighbours": 2, "J_meV": -0.03}]}, "structure": {"cell": {"a": 6.956, "b": 8.47, "c": 4.741, "beta": 97.71}, "sites": [["Sr", "2a", 0, 0, 0], ["Ge", "4c", 0.2227, 0.2634, 0.4343], ["V", "2a", 0, 0.5861, 0], ["O", "2b", 0, 0.1712, 0.5], ["O", "4c", 0.1229, 0.7694, 0.2512], ["O", "4c", 0.1724, 0.4335, 0.2325], ["O", "4c", 0.195, 0.6127, 0.7823]], "relaxed_in": "r²SCAN+U (U = 1 eV on V)", "starting_structure": "a calculated one from the Alexandria database"}, "ground_state": {"method": "r²SCAN+U", "program": "dft", "energy_above_hull_meV_per_atom": 76, "magnetic_order": "ferromagnetic"}, "notes_on_the_results": {"notes": ["All of one atom's couplings add up to: V +3.60 meV.", "In the model this order is stable against every small turn, so no spiral, canting or other order lies lower.", "The magnons are from linear spin-wave theory without anisotropy. Their stiffness is the geometric mean of three principal values that run from 21 to 44 meV Å²."]}, "run_times": {"this_property": ["r²SCAN+U single point, 6 runs (22 atoms, spin-polarised): from 11 s to 19 s (both of those: 36 k-points) on 16 vCPUs (AMD EPYC), summing to 89 s.", "r²SCAN+U single point, 4 runs (22 atoms, 36 k-points, spin-polarised): 24 to 35 s each on 4 vCPUs (AMD EPYC), summing to 1.9 min.", "UppASD, classical Heisenberg Monte Carlo temperature scan with the model's ground state and spin waves (1 spin and 7 couplings per cell, supercells of some thousands of spins): 17 s on 16 vCPUs (Intel Xeon).", "Together these used 36 vCPU-minutes."]}}